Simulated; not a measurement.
{"property": "binding energies and charge levels of a defect pair", "host": "wurtzite GaN", "formula": "GaN", "space_group": "P6_3mc", "defect": "As on a site of N next to an interstitial F", "symbol": "As_N–F_i", "method": "The defects' values and the gaps are calculated by DFT, and not measured. The main ones are the hybrid HSE06's, with r²SCAN's beside them where those were obtained. The program is the DFT code, a plane-wave PAW code, at 420 eV, with one mean-value k-point in each supercell. In every functional the cell is held at r²SCAN's lattice, and the host's sites and the distances between them are r²SCAN's. At each charge r²SCAN relaxed many starts in the small cell (sites, bonds made or broken, spins and random moves), and the best of those in the main cell. HSE06 then relaxed the best few at the charges that might be stable, with further starts where a carrier might settle on one atom. Charged cells have Kumagai and Oba's correction (Phys. Rev. B 89, 195205), by our own code, with the static permittivity. Band edges are the perfect crystal's in the same functional, a hybrid's from a coarse mesh plus r²SCAN's change to a fine one, and they aren't shifted to the measured gap. As a check of the size, r²SCAN's lowest structures were relaxed again in the large cell. There is no spin–orbit coupling, dispersion term or vibrational energy. Each run's spin is collinear and fixed. Open shells with no net spin were tried only on dangling bonds in a covalent crystal, or where some moments had turned over by themselves. Holes on separate anions were mostly tried only with parallel spins, so their net spin is undecided.", "known_error": "Against 60 measured levels of pairs, most of them in Si and none a deep one in an oxide, this method's HSE06 missed by 0.09 eV on average and by at most 0.42, so close levels or spins may be in the wrong order, and 14 of the 60 came out metastable or at or beyond a band's edge. Against 18 measured binding energies HSE06 missed by 0.21 eV on average and by at most 0.74, nearly always binding too strongly. Other functionals' values weren't checked against measurements. Levels in wide-gap oxides and nitrides are probably less sure, since they move with the share of exact exchange. The large cell moved about 95% of r²SCAN's levels and bindings by 0.09 eV or less, though it tends to move a layered host's further. Searching 61 defects again, with three times the random moves, found a lower state in HSE06 for 5 of them, by 0.2 to 0.5 eV, and at 7 of 183 stable charges.", "definitions": "The two parts are nearest neighbours of their kinds of site, and an interstitial lies beside its partner or on an atom beside it. A binding energy is the separate parts' energy less the pair's, so it's positive where they attract. At a fixed charge the parts share it in the cheapest way that their counted states allow, which may leave a hole (h⁺) or an electron (e⁻) to the crystal. At a given Fermi level each has its own stable charge, and electrons come and go at that level. A neutral defect is the lowest of its neutral state and its charged ones with their carriers given to the crystal, at the band's edge or self-trapped. Each charge has the lowest sites, shape and spin that were found for it, so a level may join states on unlike sites. Levels are thermodynamic. Stable charges, structures and unlabelled values are HSE06's. A level at or just beyond an edge is of a localised state, and may lie inside the real gap, above all where HSE06's is too narrow. Another functional's values are for the same charges, from its own valence band, and may lie outside its own gap. They're left out where no such state was obtained in it, or its lowest isn't counted. A state isn't counted if a carrier has over 30% of its weight spread on the far half of the atoms, so shallow, hydrogen-like levels are missing, and such a donor or acceptor shows as charged across the gap. Nor is one in which the host breaks down at an extreme charge, by joining its anions with more holes than the parts bring or by further atoms leaving their sites, though most that have a milder charge's shape do count, as do most pairs with v_O at +2. Such states weren't searched in full. A state's energy is its cell's less the perfect cell's, with its electrons exchanged at the valence band's top and no reservoir for its atoms. Its nearest atoms are in Å from its middle. An atom's moment is the spin in its share of the cell, which can be a neighbour's dangling bond's. A small v is a vacancy.", "notes_with_values_in_HSE06_unless_they_name_another_method": ["Some of these results are doubtful; see the notes after them."], "band_gap_eV": {"HSE06": 3.2, "r2SCAN": 2.35}, "binding_energies": {"at_fixed_charge": [{"reaction": "As_N(+1) + F_i(+1) + h⁺ → As_N–F_i(+3)", "binding_eV": {"HSE06": 2.71}}, {"reaction": "As_N(0) + F_i(+1) → As_N–F_i(+1)", "binding_eV": {"HSE06": 1.57, "r2SCAN": 1.67, "r2SCAN_in_the_large_cell": 1.68}}, {"reaction": "As_N(0) + F_i(-1) → As_N–F_i(-1)", "binding_eV": {"HSE06": -0.02, "r2SCAN": -0.02, "r2SCAN_in_the_large_cell": 0.01}}], "by_fermi_level_in_HSE06": [{"fermi_level": "the valence band's top", "reaction": "As_N(+1) + F_i(+1) → As_N–F_i(+3) + e⁻", "binding_eV": {"HSE06": 2.71}}, {"fermi_level": "mid-gap", "reaction": "As_N(0) + F_i(-1) → As_N–F_i(-1)", "binding_eV": {"HSE06": -0.02}}, {"fermi_level": "the conduction band's bottom", "reaction": "As_N(0) + F_i(-1) → As_N–F_i(-1)", "binding_eV": {"HSE06": -0.02}}], "between_neutral_defects_in_HSE06": {"binding_eV": {"HSE06": 0.73}, "with_their_carriers_in_the_crystal": []}}, "stable_charges_in_HSE06": [3, 1, -1], "charge_transition_levels": [{"transition": "(+3/+1)", "above_valence_band_eV": {"HSE06": 0.77, "r2SCAN": 0.15, "r2SCAN_in_the_large_cell": 0.17}, "below_conduction_band_in_HSE06_eV": 2.43}, {"transition": "(+1/-1)", "above_valence_band_eV": {"HSE06": 1.52, "r2SCAN": 0.95, "r2SCAN_in_the_large_cell": 0.93}, "below_conduction_band_in_HSE06_eV": 1.67}], "levels_of_metastable_charges_between": [{"transition": "(+3/+2)", "above_valence_band_eV": {"HSE06": 1.05, "r2SCAN": 0.4}, "below_conduction_band_in_HSE06_eV": 2.15}, {"transition": "(+2/+1)", "above_valence_band_eV": {"HSE06": 0.49, "r2SCAN": -0.09}, "below_conduction_band_in_HSE06_eV": 2.71}, {"transition": "(+1/0)", "above_valence_band_eV": {"HSE06": 1.63, "r2SCAN": 0.97}, "below_conduction_band_in_HSE06_eV": 1.57}, {"transition": "(0/-1)", "above_valence_band_eV": {"HSE06": 1.42, "r2SCAN": 0.92}, "below_conduction_band_in_HSE06_eV": 1.78}], "parts_alone": {"As_N": {"stable_charges_in_HSE06": [1, 0], "charge_transition_levels": [{"transition": "(+1/0)", "above_valence_band_eV": {"HSE06": 0.4, "r2SCAN": 0.06, "r2SCAN_in_the_large_cell": 0.05}, "below_conduction_band_in_HSE06_eV": 2.79}]}, "F_i": {"stable_charges_in_HSE06": [1, -1], "charge_transition_levels": [{"transition": "(+1/-1)", "above_valence_band_eV": {"HSE06": 0.73, "r2SCAN": 0.1, "r2SCAN_in_the_large_cell": 0.1}, "below_conduction_band_in_HSE06_eV": 2.47}], "levels_of_metastable_charges_between": [{"transition": "(+1/0)", "above_valence_band_eV": {"HSE06": 0.78, "r2SCAN": 0.05, "r2SCAN_in_the_large_cell": 0.05}, "below_conduction_band_in_HSE06_eV": 2.42}, {"transition": "(0/-1)", "above_valence_band_eV": {"HSE06": 0.67, "r2SCAN": 0.16, "r2SCAN_in_the_large_cell": 0.14}, "below_conduction_band_in_HSE06_eV": 2.52}]}}, "states": [{"method": "HSE06", "charge": 4, "stable_for_fermi_levels_eV": null, "net_spin_μB": 1, "structure": "One As lies between the sites, with 2 N at 1.79 to 1.89 Å and 2 Ga at 2.28 to 2.52 Å. One F lies 0.71 Å from a 4-fold site of N, with 2 Ga at 1.93 to 2.07 Å and 1 As at 2.40 Å. Those two atoms are 2.40 Å apart. Of the host's other atoms, these have drawn together: Ga–Ga from 3.18 to 2.66 Å. Of the host's other atoms, these have drawn apart: Ga–N from 1.95 to 2.97 Å and Ga–N from 1.95 to 2.70 Å. Its largest moments, in μB, are 0.40 on As.", "energy_eV": {"HSE06": -5277.627}, "of_which_Kumagai_Oba_correction_eV": 3.141}, {"method": "HSE06", "charge": 3, "stable_for_fermi_levels_eV": [0.0, 0.77], "net_spin_μB": 0, "structure": "One As lies between the sites, with 2 N at 1.88 to 2.01 Å, 3 Ga at 2.24 to 2.58 Å and 1 F at 2.41 Å. One F lies 0.76 Å from a 4-fold site of N, with 2 Ga at 1.91 to 2.02 Å and 1 As at 2.41 Å. Those two atoms are 2.41 Å apart. Of the host's other atoms, these have drawn apart: Ga–N from 1.95 to 2.76 Å.", "energy_eV": {"HSE06": -5277.85}, "of_which_Kumagai_Oba_correction_eV": 1.898, "nearest_atoms": ["As -1.13 0.09 -0.41", "F 1.13 -0.09 0.41", "N -2.96 0.02 0.03", "Ga 2.35 1.25 1.00", "N -1.19 1.12 -2.14", "Ga 0.48 -1.92 0.97", "Ga -1.06 1.65 1.21", "Ga -3.06 0.09 -1.96", "Ga 0.53 0.15 -2.38", "N 3.75 0.22 0.25", "N 2.07 -2.61 0.24"], "next_state_found": {"method": "HSE06", "higher_by_eV": {"HSE06": 0.13}, "net_spin_μB": 0, "structure": "One As lies between the sites, with 2 N at 1.88 to 1.96 Å, 5 Ga at 2.26 to 2.69 Å and 1 F at 2.35 Å. One F lies 0.86 Å from a 4-fold site of N, with 2 Ga at 1.92 to 2.01 Å and 1 As at 2.35 Å. Those two atoms are 2.35 Å apart. Of the host's other atoms, these have drawn apart: Ga–N from 1.95 to 2.64 Å."}}, {"method": "HSE06", "charge": 2, "stable_for_fermi_levels_eV": null, "net_spin_μB": 1, "structure": "One As lies between the sites, with 1 N at 1.89 Å, 5 Ga at 2.20 to 2.70 Å and 1 F at 2.29 Å. One F lies 0.90 Å from a 4-fold site of N, with 2 Ga at 1.88 to 2.18 Å and 1 As at 2.29 Å. Those two atoms are 2.29 Å apart. Of the host's other atoms, these have drawn apart: Ga–N from 1.95 to 2.81 Å. Its largest moments, in μB, are 0.46 on As and 0.13 on N.", "energy_eV": {"HSE06": -5276.802}, "of_which_Kumagai_Oba_correction_eV": 0.973}, {"method": "HSE06", "charge": 1, "stable_for_fermi_levels_eV": [0.77, 1.52], "net_spin_μB": 0, "structure": "One N lies between the sites, with 3 Ga at 1.85 to 2.08 Å, 1 As at 1.92 Å and 1 F at 2.19 Å. One As lies on a 4-fold site of N, with 1 N at 1.92 Å and 4 Ga at 2.27 to 2.43 Å. One F lies between the sites, with 3 Ga at 1.87 to 2.17 Å and 2 N at 2.19 to 2.38 Å. A 4-fold site of N is empty, 1.16 Å from the N, 3.05 Å from the As and 1.11 Å from the F.", "energy_eV": {"HSE06": -5276.315}, "of_which_Kumagai_Oba_correction_eV": 0.31, "nearest_atoms": ["N -0.35 -0.05 -0.02", "As -2.27 0.00 -0.03", "F 1.84 -0.11 -0.07", "Ga -0.63 1.45 1.02", "Ga 2.76 1.23 0.85", "Ga 0.63 0.16 -1.84", "Ga 0.62 -1.71 0.74", "Ga -2.46 -2.07 0.88", "Ga -2.46 0.17 -2.30", "N 4.19 0.19 0.14", "Ga -4.12 1.24 0.88", "N 2.31 -2.59 0.15", "N 2.31 1.07 -2.43"], "next_state_found": {"method": "HSE06", "higher_by_eV": {"HSE06": 0.07}, "net_spin_μB": 0, "structure": "One F lies between the sites, with 1 As at 1.85 Å, 3 Ga at 1.93 to 2.47 Å and 2 N at 2.43 Å. One As lies 0.42 Å from a 4-fold site of N, with 1 F at 1.85 Å, 4 Ga at 2.27 to 2.84 Å and 1 N at 2.76 Å. Those two atoms are 1.85 Å apart."}}, {"method": "HSE06", "charge": 0, "stable_for_fermi_levels_eV": null, "net_spin_μB": 1, "structure": "One F lies between the sites, with 4 Ga at 2.04 to 2.61 Å, 1 As at 2.15 Å and 5 N at 2.37 to 2.47 Å. One As lies on a 4-fold site of N, with 1 F at 2.15 Å and 4 Ga at 2.30 to 2.40 Å. Those two atoms are 2.15 Å apart. Its largest moments, in μB, are 0.38 on As, 0.13 on F and 0.13 on Ga.", "energy_eV": {"HSE06": -5274.687}, "of_which_Kumagai_Oba_correction_eV": 0}, {"method": "HSE06", "charge": -1, "stable_for_fermi_levels_eV": [1.52, 3.2], "net_spin_μB": 0, "structure": "One As lies on a 4-fold site of N, with 4 Ga at 2.25 to 2.26 Å. One F lies between the sites, with 3 Ga at 1.86 to 2.00 Å and 4 N at 2.27 to 2.39 Å. Those two atoms are 4.11 Å apart.", "energy_eV": {"HSE06": -5273.265}, "of_which_Kumagai_Oba_correction_eV": -0.003, "nearest_atoms": ["As -1.66 -0.95 -0.76", "F 1.66 0.95 0.76", "Ga 0.18 0.10 0.01", "Ga 3.21 0.00 -0.06", "Ga 1.60 2.77 -0.06", "Ga -1.62 -3.06 0.04", "Ga -3.47 0.12 0.04", "Ga -1.61 -0.93 -3.02", "N 3.27 -0.08 1.97", "N 1.57 2.87 1.96", "N -0.07 -0.04 2.01", "N 3.24 1.87 -0.78", "Ga 3.14 1.82 2.52", "N -0.03 1.92 -0.77", "N 1.66 -0.99 -0.77", "Ga 1.59 -0.93 2.54", "Ga -0.01 1.84 2.54"], "next_state_found": {"method": "HSE06", "higher_by_eV": {"HSE06": 0.26}, "net_spin_μB": 0, "structure": "One As lies on a 4-fold site of N, with 4 Ga at 2.23 to 2.29 Å and 1 F at 2.56 Å. One F lies between the sites, with 5 Ga at 1.94 to 2.52 Å and 5 N at 2.27 to 2.48 Å. Those two atoms are 2.56 Å apart."}}], "search": {"charges_tried": [-3, -2, -1, 0, 1, 2, 3, 4, 5], "r2SCAN_relaxations_in_the_small_cell": 522, "r2SCAN_relaxations_in_the_main_cell": 58, "HSE06_relaxations": 36}, "host_crystal": {"lattice": "relaxed in r²SCAN", "primitive_cell_Å": ["3.1830 0.0000 0.0000", "-1.5915 2.7566 0.0000", "0.0000 0.0000 5.1833"], "atoms_Å": ["Ga 0.0000 1.8377 0.0001", "Ga 1.5915 0.9189 2.5917", "N 0.0000 1.8377 1.9530", "N 1.5915 0.9189 4.5447"], "static_permittivity_in_r2SCAN_xx_yy_zz": [9.6, 9.6, 10.6], "supercells": {"small": {"atoms": 72, "nearest_image_Å": 9.9}, "main": {"atoms": 156, "nearest_image_Å": 12.6, "matrix": [[3, -1, 1], [-2, -3, 2], [1, -2, -2]], "k_point": [0.23, 0.27, 0.25]}, "large": {"atoms": 312, "nearest_image_Å": 16.4}}}, "notes_on_the_results": {"notes_with_values_in_HSE06_unless_they_name_another_method": ["As_N–F_i(+1) has more of the host's atoms off their sites than at -1, so its further carriers may be held by the rearranged host as much as by the defect.", "In HSE06, for Fermi levels from 0.00 to 0.09 eV, the atoms of As_N–F_i are lowest at the charge +5, by up to 0.29 eV, with an atom on or near another's site. That is taken as another defect and isn't counted, so the charges that are given as stable there are only metastable. There: One Ga lies between the sites, with 4 N at 1.84 to 2.11 Å, 1 As at 2.58 Å and 2 Ga at 2.59 to 2.69 Å. One As lies between the sites, with 3 N at 1.80 to 1.95 Å and 4 Ga at 2.49 to 2.65 Å. One F lies 0.33 Å from a 4-fold site of N, with 3 Ga at 2.00 to 2.31 Å. A 4-fold site of Ga is empty, 1.01 Å from the Ga, 1.78 Å from the As and 4.01 Å from the F. Of the host's other atoms, these have drawn apart: Ga–N from 1.95 to 2.54 Å.", "As_N–F_i(+3) has a state in which atoms of the host have joined or left their sites to take the further holes, which isn't counted. It would lie under the less positive charges for a Fermi level below 0.82 eV. The state that is given lies 0.11 eV above it.", "In r²SCAN, at some Fermi levels, the atoms of F_i are lower as another defect of charge +2, which isn't counted. There: One N lies between the sites, with 1 N at 1.38 Å and 2 Ga at 1.82 to 2.11 Å. One F lies 0.53 Å from a 4-fold site of N, with 4 Ga at 2.00 to 2.55 Å and 1 N at 2.40 Å. Those two atoms are 2.40 Å apart. Of the host's other atoms, these have drawn apart: N–Ga from 1.95 to 2.65 Å. Its largest moments, in μB, are 0.63 on N and 0.22 on N."]}, "run_times": ["search of many r²SCAN relaxations, four at a time, in the small cell, 12 runs (72 to 73 atoms): 686 to 1,365 s each on 16 vCPUs (AMD EPYC).", "r²SCAN relaxation, in the main cell, 59 runs: 49 to 468 s each on 8 vCPUs (AMD EPYC, Intel Xeon).", "HSE06 band edges, in the primitive cell (4 atoms): 11 s on 32 vCPUs (AMD EPYC).", "r²SCAN band edges, in the primitive cell, 2 runs (4 atoms): 6 to 9 s each on 32 vCPUs (AMD EPYC).", "HSE06 relaxation, in the main cell, 37 runs: 6 to 25 s each on one H100.", "r²SCAN relaxation, in the large cell: 58 s on 32 vCPUs (AMD EPYC).", "r²SCAN relaxation, in the large cell, 3 runs: 6 to 8 s each on one H100."]}